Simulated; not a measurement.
{"compound": "C8H24GeN4O4", "formula": "C8H24GeN4O4", "g_per_mol": 312.9, "smiles": "CN(C)[O][Ge]([O]N(C)C)([O]N(C)C)[O]N(C)C", "crystal": "The start is a measured structure (at 143 K, Mitzel and Vojinović, 2002, doi:10.1039/b201472f; COD 7011555). As it's used here, it's in P-1 and is made of molecules, with 2 C8H24GeN4O4 in a primitive cell.", "method": "Plane-wave PAW DFT in VASP 6.6.1, at 520 eV, without spin–orbit coupling. rev-vdW-DF2 relaxed the crystal, with its cell and in its starting symmetry unless a mode at Γ proved clearly unstable, and the free molecule. r²SCAN-D4, r²SCAN+rVV10 and, in all but the dearest crystals, PBE0-D4 are single points on those structures. The compound is taken to stay this crystal and to evaporate whole: melting, other crystal forms, the loss of a ligand and decomposition weren't calculated, so a value doesn't show that it can be sublimed. Each molecule is in a cube that keeps it over 9 Å from its images, with a dipole correction. The crystal's k-mesh is 2×2×2 for its energies, in a primitive cell of 8.9×9.1×9.2 Å. PBE0's exact exchange is cut off at 7 Å in both phases. No larger or smaller molecule was tried in the vapour. Its vibrations weren't calculated, so it has no vapour pressure, and the crystal's stability is untested.", "known_errors": ["In a check against measurements, rev-vdW-DF2 met our marks for enthalpies and temperatures, but missed our mark for changes between like compounds. They're mostly halides, carbonyls, cyclopentadienyls and β-diketonates, with no amide or alkoxide. Some vibrations, single points and gases' shapes were redone after its first scores.", "On 69 measured crystals the enthalpy's mean error was 13% in rev-vdW-DF2, 13% in r²SCAN-D4, 19% in r²SCAN+rVV10 and 11% in PBE0-D4, with biases of +8%, +3%, +17% and +3%. Part of that is the measurements', as two of one compound differ by 13% on average, in the 39 that have several. In rev-vdW-DF2 the change between 92 like pairs was off by 14 kJ/mol (81% of its mean size), with the right sign in 40 of the 53 changes of 10 kJ/mol or more.", "On 29, the kelvins at which a measured pressure is reached were off by 8%, 12%, 8% and 12%, in that order of methods, and the pressures by a mean 1.0, 1.6, 1.0 and 1.7 powers of ten. For the 16 metal-organics, hypothetical packings included, log10 of the calculated pressure over the measured one averaged +1.2, +1.9, +0.1 and +2.4, and 9 M(acac)3's entropies of sublimation were 12 to 20% too high, which r²SCAN+rVV10's high enthalpies offset.", "Hypothetical packings were off by 24% in 25 enthalpies and 15% in 6 temperatures, in rev-vdW-DF2. The worst temperature, ZrBr4's, was off by -44%.", "A second DFT program, our DFT code, repeated 44 early crystals' static energies on the same structures. It differed by a mean 1.5% in r²SCAN+rVV10, but was always lower in rev-vdW-DF2: by 4 to 7% for compounds with carbon, and by up to 18% for halides.", "In small crystals, 680 eV (six tested) or finer grids (five) moved the static energies by 0.6% at most. Another 3 Å on the least vacuum and the mesh's least repeat (eleven) moved them by up to 0.3%, or 2% in SbI3. A larger cell for the vibrations moved six crystals' entropies by up to 1.6%, and their lowest optical modes by up to 7%, but in 39 whose first cell had forces of over 0.04 eV/Å it moved the entropy by up to 6%, and in 17 of those a low mode by 10 to 58%. ", "For a random 30 early molecules of over 35 atoms, a longer search of the gas's shapes, from another seed, gained at most 0.6 kJ/mol (0.3% of the static energy). "], "spin": {"net_unpaired_electrons": "0", "about": "No other spin of the crystal's own molecule was calculated."}, "sublimation": [{"change": "C8H24GeN4O4, crystal → C8H24GeN4O4, gas", "static_energy_kJ_per_mol": {"rev-vdW-DF2": 112.0, "r²SCAN-D4": 103.2, "r²SCAN+rVV10": 119.3, "PBE0-D4": 92.8, "range": "26.5 kJ/mol, 25% of their mean size"}, "enthalpy_at_298_K_kJ_per_mol_guessed_as_2RT_less": {"rev-vdW-DF2": 107.0, "r²SCAN-D4": 98.2, "r²SCAN+rVV10": 114.4, "PBE0-D4": 87.9, "range": "26.5 kJ/mol, 26% of their mean size"}}], "parts_of_the_first_static_energy_kJ_per_mol": {"parting_the_rigid_molecules_in_rev-vdW-DF2": 125.4, "their_relaxing_in_the_gas_in_rev-vdW-DF2": -13.4, "the_D4_term_of_r²SCAN-D4": 61.3, "the_D4_term_of_PBE0-D4": 99.8}, "in_rev-vdW-DF2": {"mean_bonds_Å": {"measured": {"Ge–O": 1.763}, "relaxed_crystal": {"Ge–O": 1.8}, "gas": {"Ge–O": 1.795}}, "crystal": {"density_g_per_cm3": 1.418, "short_contacts_between_molecules_Å": {"O···H": 2.37, "N···H": 2.7, "C···H": 2.82}, "space_group": "P-1", "hall_symbol": "-P 1", "cell_Å_and_degrees": [8.921, 9.101, 9.152, 96.506, 96.564, 91.701], "fractional_sites": "Ge 0.3283 0.3083 0.6486; O 0.2817 0.4929 0.7143; O 0.5281 0.2919 0.6933; O 0.2226 0.1617 0.7146; O 0.2800 0.2786 0.4510; N 0.3780 0.5293 0.8594; N 0.5516 0.1450 0.6101; N 0.1965 0.2072 0.8696; N 0.1201 0.3241 0.4378; C 0.4885 0.6436 0.8380; C 0.2753 0.5860 0.9624; C 0.6009 0.0495 0.7218; C 0.6708 0.1718 0.5188; C 0.0345 0.2262 0.8646; C 0.2422 0.0840 0.9505; C 0.0301 0.1934 0.3688; C 0.1136 0.4424 0.3431; H 0.5637 0.6668 0.9429; H 0.4343 0.7468 0.8097; H 0.5555 0.6029 0.7494; H 0.1918 0.4981 0.9741; H 0.2164 0.6833 0.9242; H 0.3424 0.6198 0.0704; H 0.5082 0.0300 0.7875; H 0.7007 0.0994 0.7964; H 0.6302 0.9432 0.6640; H 0.6890 0.0663 0.4527; H 0.7781 0.2120 0.5872; H 0.6352 0.2542 0.4444; H 0.0088 0.2569 0.9788; H 0.0024 0.3160 0.7981; H 0.9681 0.1235 0.8166; H 0.3644 0.0710 0.9519; H 0.1813 0.9782 0.9022; H 0.2177 0.1109 0.0655; H 0.0392 0.1059 0.4424; H 0.0666 0.1512 0.2602; H 0.9116 0.2246 0.3510; H 0.1909 0.5346 0.3951; H 0.9969 0.4798 0.3328; H 0.1456 0.4046 0.2314"}, "gas": {"C8H24GeN4O4": {"search": "The learned potential OrbMol-v2 relaxed 40 shaken starts, with any groups turned, and no other isomer tried. DFT relaxed the shape that it has in the crystal's start, and the potential's lowest. They ended within 0.3 kJ/mol.", "dipole_D": 1.71, "structure_Å": "Ge -0.108 0.199 0.280; O -0.546 -0.733 1.752; O -1.656 0.490 -0.574; O 0.479 1.794 0.860; O 1.206 -0.583 -0.662; N -0.831 -2.099 1.262; N -1.320 1.248 -1.802; N 1.770 1.413 1.493; N 0.675 -1.215 -1.884; C 0.052 -2.965 2.030; C -2.238 -2.336 1.559; C -1.846 2.592 -1.585; C -2.026 0.550 -2.868; C 2.790 2.163 0.775; C 1.651 1.822 2.885; C 1.007 -2.627 -1.760; C 1.397 -0.573 -2.974; H -0.110 -2.859 3.122; H 1.095 -2.716 1.792; H -0.145 -4.007 1.734; H -2.849 -1.625 0.988; H -2.459 -2.228 2.641; H -2.486 -3.359 1.237; H -1.312 3.058 -0.747; H -2.935 2.583 -1.373; H -1.658 3.178 -2.498; H -1.829 1.081 -3.812; H -3.121 0.520 -2.688; H -1.633 -0.472 -2.934; H 3.764 1.938 1.235; H 2.806 1.832 -0.271; H 2.608 3.256 0.817; H 0.846 1.247 3.360; H 1.440 2.906 2.983; H 2.602 1.588 3.389; H 0.459 -3.043 -0.905; H 2.096 -2.791 -1.624; H 0.677 -3.135 -2.679; H 1.131 0.493 -2.994; H 1.076 -1.041 -3.918; H 2.496 -0.683 -2.869"}}}, "run_times": ["r²SCAN single point on a molecule, to choose its spin, in VASP (41 atoms): 588 s on 16 vCPUs (AMD EPYC).", "rev-vdW-DF2 relaxation of a crystal and its cell in VASP (82 atoms): 565 s on 16 vCPUs (AMD EPYC).", "single points on a crystal, up to r²SCAN+rVV10, in VASP (82 atoms): 501 s on 16 vCPUs (AMD EPYC).", "single points on a crystal, up to PBE0, in VASP (82 atoms): 2,703 s on 16 vCPUs (Intel Xeon).", "rev-vdW-DF2 single point on a molecule in its crystal's shape, in VASP (41 atoms): 154 s on 16 vCPUs (AMD EPYC).", "a search of a molecule's shapes, with the learned potential OrbMol-v2 (41 atoms): 178 s on 8 vCPUs (AMD EPYC).", "rev-vdW-DF2 relaxation of a molecule in VASP, 2 runs (41 atoms): 508 to 966 s each on 16 vCPUs (AMD EPYC, Intel Xeon).", "single points on a molecule, up to r²SCAN+rVV10, in VASP (41 atoms): 411 s on 16 vCPUs (AMD EPYC).", "single points on a molecule, up to PBE0, in VASP (41 atoms): 491 s on 16 vCPUs (AMD EPYC)."]}